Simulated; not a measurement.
{"formula": "AgAu3S2", "space_group": "R-3m", "property": "lattice thermal conductivity", "of": {"temperature_K": 300}, "method": {"name": "harmonic phonons by finite displacements in r²SCAN+rVV10", "program": "Our DFT code for the forces and phonopy 4.13 for the interpolation, with our own scripts for the force constants and sums", "known_error": "In our tests of r²SCAN, 11 of 136 crystals with a measured structure had an imaginary mode, and in 7 crystals whose lowest mode was at 20i to 73i cm⁻¹, VASP's lay within 9 cm⁻¹ of it."}, "notes": ["Wavevectors q are in the reciprocal axes of the conventional cell.", "The values leave out spin–orbit coupling.", "The remaining notes are on the crystal's structure and ground state.", "r²SCAN+rVV10 puts Cu's and Ag's filled d levels too high, so such a compound's gap is typically 0.6 to 1.1 eV too narrow, and can close.", "With spin–orbit coupling a gap in r²SCAN+rVV10 is usually too narrow, so it needn't be nearer the real one than the gap without."], "caution": "The crystal's structure or ground state is in some doubt; see the notes after the results.", "values": {"conductivity_W_per_m_K": null}, "structure": {"cell": {"a": 6.432, "c": 11.387}, "sites": [["Ag", "3a", 0, 0, 0], ["Au", "9e", 0.5, 0, 0], ["S", "6c", 0, 0, 0.2143]], "relaxed_in": "r²SCAN+rVV10", "starting_structure": "a calculated one, made by putting other elements into a structure from the Materials Project or the Crystallography Open Database and relaxing it with the learned potential PET-OMat"}, "ground_state": {"method": "r²SCAN+rVV10", "program": "our DFT code", "energy_above_hull_meV_per_atom": 34, "magnetic_order": "none"}, "notes_on_the_results": {"notes": ["No conductivity was calculated, since the Boltzmann equation needs every phonon to be real.", "There are imaginary modes at 2 of the 4 wavevectors that were calculated. The lowest calculated mode is 10i cm⁻¹ at q = (0, 0, 3/2). It has 88% of its kinetic energy on Ag and 11% on Au, and moves the atoms mostly perpendicular to c. Ag moves furthest. So the crystal would probably distort at 0 K, unless zero-point motion prevents it. Heat can make such a structure stable, which harmonic phonons can't show.", "The remaining notes are on the crystal's structure and ground state.", "The crystal's relaxation moved far from the starting structure."]}, "run_times": {"this_property": ["Our DFT code, r²SCAN+rVV10 single point, 9 runs (6 atoms, 6×6×6 k-mesh): 10 to 27 s each on 4 vCPUs (AMD EPYC), summing to 3.4 min.", "Our DFT code, r²SCAN+rVV10 single point, 16 runs (12 atoms, 108 k-points): 10 to 18 s each on 16 vCPUs (AMD EPYC), summing to 3.4 min.", "Our DFT code, r²SCAN DFPT permittivity and Born charges with their ground state (6 atoms, 5×5×5 k-mesh, further k-points of its own for the field's response): 45 s on 4 vCPUs (AMD EPYC).", "phonopy, phonon spectrum and thermal properties from given force constants (6 atoms): 2 s on 4 vCPUs (AMD EPYC).", "phonopy, phonon density of states from given force constants (6 atoms): 1 s on 4 vCPUs (AMD EPYC).", "Together these used 71 vCPU-minutes."]}}